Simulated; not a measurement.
{"formula": "AgIn2AsTe2", "space_group": "I-4m2", "property": "dielectric response", "method": {"name": "r²SCAN perturbation theory for the field, and r²SCAN+rVV10 finite displacements for the vibrations, at 0 K", "program": "dft", "known_error": "In our tests against measurements, in r²SCAN, electronic permittivities were typically 5% off (81 crystals)."}, "notes": ["The remaining notes are on the crystal's structure and ground state.", "r²SCAN+rVV10 puts Cu's and Ag's filled d levels too high, so such a compound's gap is typically 0.6 to 1.1 eV too narrow, and can close.", "With spin–orbit coupling a gap in r²SCAN+rVV10 is usually too narrow, so it needn't be nearer the real one than the gap without."], "caution": "Some of these results are doubtful; see the notes after them.", "values": {"static_permittivity": null, "electronic_permittivity": null, "ionic_permittivity": null, "refractive_index": null, "principal_refractive_indices": null, "birefringence": null, "reflectance_below_the_gap": null, "electronic_polarisability_Å3_per_formula_unit": null, "static_permittivity_tensor": null, "electronic_permittivity_tensor": null, "born_charges_e": null, "infrared_active_frequencies_cm-1": null, "permittivity_that_each_adds": null, "other_optical_frequencies_cm-1": null, "highest_polar_longitudinal_frequency_cm-1": null}, "structure": {"cell": {"a": 4.424, "c": 19.355}, "sites": [["Ag", "2a", 0, 0, 0], ["In", "4e", 0, 0, 0.326], ["As", "2c", 0, 0.5, 0.25], ["Te", "4f", 0, 0.5, 0.585]], "relaxed_in": "r²SCAN+rVV10", "starting_structure": "a calculated one, made by putting other elements into a structure from the Materials Project or the Crystallography Open Database and relaxing it with the learned potential PET-OMat"}, "ground_state": {"method": "r²SCAN+rVV10", "program": "dft", "energy_above_hull_meV_per_atom": 12, "magnetic_order": "none"}, "notes_on_the_results": {"notes": ["The numbers that follow are only as calculated, and are too unsure to count as results. In r²SCAN+rVV10 the least direct gap is only 0.12 eV, which is too small for us to rely on the response to a field.", "Electronic permittivity ε∞, with the ions held: 12.60 in the plane of a and b and 11.59 along c, with a mean of 12.26. Well below the gap and above the vibrations, the mean gives a refractive index of 3.502, and the birefringence is 0.144, with the lower index for a field along c. The least direct gap is only 0.12 eV in r²SCAN, whose gaps are usually too narrow, so the electronic permittivity and the figures that follow from it may be too large. In our tests r²SCAN's ε∞ was 7% above measurement in GaAs, but 29% in Cu₂O, whose band edge has d states.", "Born charges in e, as means over directions: Ag +1.26, In +2.64 (principal values +2.34, +2.68 and +2.89), As −2.48 (principal values −2.73, −2.73 and −1.97), Te −2.03 (principal values −2.67, −2.03 and −1.38).", "Static permittivity, with the ions free and the cell held: 15.5 in the plane of a and b and 13.5 along c, with a mean of 14.8. Of the 2.56 that the ions add to the mean permittivity, 0.76 comes from the vibration at 161 cm⁻¹ (kinetic energy 51% Te and 49% In), 0.66 from that at 208 cm⁻¹ (68% As and 32% In) and 0.39 from that at 133 cm⁻¹ (55% Te and 44% Ag). The lowest vibration that adds 0.1 or more is at 47 cm⁻¹ (63% In, 23% Te and 14% As), and adds 0.11. The polar vibrations' mean frequency, weighted by what each adds and taken over inverse squares, is 134 cm⁻¹. That leaves out those under 47 cm⁻¹, which together add only 0.01.", "Optical vibrations at Γ, without the longitudinal shift, in cm⁻¹: 26* (×2), 47* (×2), 99, 103*, 133* (×2), 150*, 161* (×2), 184, 208*, 208* (×2). Those marked * are infrared-active. The lowest optical vibration's kinetic energy is 39% Ag, 33% Te and 21% In, and the highest one's 68% As and 32% In. With the field that a long polar wave brings, the highest frequency in any direction is 217 cm⁻¹.", "Spin–orbit coupling closes the gap in r²SCAN+rVV10, so these values, which leave it out, may be far off."]}, "run_times": {"this_property": ["r²SCAN+rVV10 finite-difference Γ-point phonons with their ground state (6 atoms, 243 k-points): 61 s on 16 vCPUs (AMD EPYC).", "r²SCAN DFPT permittivity and Born charges with their ground state (6 atoms, 243 k-points, 3,087-point k-mesh for the density and further k-points of its own for the field's response): 55 s on 16 vCPUs (AMD EPYC).", "Together these used 31 vCPU-minutes."]}}